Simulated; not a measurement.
{"formula": "TiCoAs", "space_group": "F-43m", "property": "large polarons", "method": {"name": "r²SCAN, by Fröhlich's model and Feynman's solution of it, from the band masses, the Born charges and the vibrations at Γ", "program": "dft", "known_error": "In our tests on six simple semiconductors and halides, the electrons' coupling lay within 20% of the value that follows from measurements in five (listed by Devreese, arXiv:cond-mat/0004497) and was half of it in CuCl (whose measured phonon we took from memory), and holes, edges of d or f bands and compounds of Pb, Bi or Po weren't tested."}, "notes": ["Spin–orbit coupling is left out. Where an edge is made of the levels of As, other than s levels, it can change that carrier's mass severalfold, and the other values change with the mass.", "Masses are in electron masses, at the polar phonons' energy from each band edge, and α is the Fröhlich coupling. The model leaves out short-range forces, which can trap a carrier whatever its α.", "The remaining notes are on the crystal's structure and ground state.", "The gap in r²SCAN is typically 20 to 30% too narrow, by our tests."], "caution": "Some of these results are doubtful; see the notes after them.", "structure": {"cell": {"a": 5.566}, "sites": [["Ti", "4a", 0, 0, 0], ["Co", "4c", 0.25, 0.25, 0.25], ["As", "4b", 0.5, 0.5, 0.5]], "relaxed_in": "r²SCAN", "starting_structure": "a calculated one from the Open Quantum Materials Database"}, "values": {"electron_frohlich_coupling": 0.597, "electron_polaron_binding_meV": 27, "electron_polaron_mass_m_e": 2.8, "hole_frohlich_coupling": null, "hole_polaron_binding_meV": null, "hole_polaron_mass_m_e": null, "mean_longitudinal_polar_phonon_meV": 45}, "ground_state": {"method": "r²SCAN", "program": "dft", "energy_above_hull_meV_per_atom": 0, "magnetic_order": "none"}, "notes_on_the_results": {"notes": ["ε∞ is 17.65 and ε₀ is 28.1, and 1/ε∞ − 1/ε₀, as a mean over directions, is 0.0211. The longitudinal polar modes that screen most lie at about 45 meV.", "Electrons, at X: the conductivity mass is 2.5, and α uses ⟨√m⟩² = 2.6. Summed over the polar modes, α is 0.60, and with a mean phonon of 45 meV the length √(ħ/2mω) is 5.7 Å. That is only a few atomic spacings, so the model's values are rough. The polaron is bound by 26.8 meV, and its mass is 2.8.", "Holes, at Γ: the conductivity mass is 1.0, and α uses ⟨√m⟩² = 1.2, over 3 bands. Summed over the polar modes, α is 0.41, and with a mean phonon of 45 meV the length √(ħ/2mω) is 8.4 Å. The polaron is bound by 18.2 meV, and its mass is 1.1. With the band's anisotropy, the coupling is taken to add to the polaron's mass as α = 0.48 would in a round band. By direction and band, the masses run from about 0.29 to 6.8 or more, so one mass stands for them only roughly. None of these numbers for the holes counts as a value, since in r²SCAN another valley at L, or a flat stretch of the band, lies within 0.05 eV of their edge, and the model leaves that out.", "With so narrow a calculated gap, ε∞ and a light band's mass can be far off, and the polarons' values with them."]}, "run_times": {"this_property": ["r²SCAN DFPT Γ-point phonons, permittivity and Born charges with their ground state (3 atoms, 7×7×7 k-mesh, further k-points of its own for the field's response): 21 s on 4 vCPUs (Intel Xeon).", "r²SCAN single point with band energies, 5 runs (3 atoms, 6×6×6 k-mesh): from 5 s (bands at 10 k-points) to 6 s (bands at 17 k-points) on 4 vCPUs (Intel Xeon), summing to 28 s.", "Together these used 3.3 vCPU-minutes."]}}